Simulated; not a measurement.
{"formula": "Sc3Ni3Si", "space_group": "C2/m", "property": "orbital make-up of the electronic states", "method": {"name": "r²SCAN, with Löwdin's projections of the states", "program": "our DFT code", "known_error": "In our tests on 61 crystals, our DFT code and VASP agreed within 0.05 eV on a centre and 1 point on a share nine times in ten, but another choice of orbitals often changes a share by 10 to 60% of itself, and typically moves a centre by 0.1 eV, or by 0.3 for an early metal's d and 0.7 for a metal's p."}, "notes": ["Our DFT code projects the states on free atoms' orbitals, made orthogonal by Löwdin's method, and our own script averages over energy, so counts and shares are approximate.", "A shell's centre is the mean energy of the middle 80% of its filled states, over all its element's atoms, and its marks are the means around their 10% and 90% points. Its count includes its share of the bonds, so a formally empty shell has one too.", "Energies are from the Fermi level, and states are counted down to −12 eV, or −17 for Sc 3d and Si 3p. A shell may have gaps between its marks, so its centre is a mean and needn't be a level. Weight in a distant band can pull a mark far out, and the centre too.", "Densities of states are of both spins, and are converged to about 5%, except beside narrow peaks and in dips. Those at the Fermi level are averaged over about 0.1 eV, so beside a steep edge they take in its tail.", "The rest of the states lies in shells that aren't named, such as most elements' outer s, or in no orbital, as between the atoms. Most metals' empty p shells aren't projected on, so their neighbours' counts and shares take in part of that weight.", "The d shell of Sc is wide enough to take in part of the neighbours' states, so its weight in the filled states and at the Fermi level can be too high."], "structure": {"cell": {"a": 9.417, "b": 3.706, "c": 13.477, "beta": 108.01}, "sites": [["Sc", "4i", 0.0164, 0, 0.3844], ["Sc", "4i", 0.1086, 0, 0.9244], ["Sc", "4i", 0.2424, 0, 0.226], ["Ni", "4i", 0.3438, 0, 0.4658], ["Ni", "4i", 0.3938, 0, 0.9252], ["Ni", "4i", 0.4664, 0, 0.7711], ["Si", "4i", 0.2707, 0, 0.6164]], "relaxed_in": "r²SCAN", "starting_structure": "a calculated one from the Alexandria database"}, "values": {"filled_shells": {"Sc 3d": {"electrons_per_atom": 1.9, "centre_eV": -1.94, "lower_mark_eV": -4.3, "upper_mark_eV": -0.3}, "Ni 3d": {"electrons_per_atom": 8.9, "centre_eV": -2.16, "lower_mark_eV": -3.2, "upper_mark_eV": -1.1}, "Si 3p": {"electrons_per_atom": 3.3, "centre_eV": -3.51, "lower_mark_eV": -5.4, "upper_mark_eV": -0.6}}, "states_at_the_fermi_level_per_eV_per_atom": 0.7, "mean_states_per_eV_per_atom_in_ranges_from_the_fermi_level": {"−1.5 to 0 eV": 0.97, "−0.3 to 0 eV": 0.72, "0 to 0.3 eV": 0.69, "0 to 1.5 eV": 0.86}, "shares_at_the_fermi_level_percent": {"Sc 3d": 47, "Ni 3d": 25, "Si 3p": 10, "the rest": 18}, "states_at_the_fermi_level_per_eV_per_atom_of_its_element": {"Sc 3d": 0.76, "Ni 3d": 0.42, "Si 3p": 0.5}}, "ground_state": {"method": "r²SCAN", "program": "our DFT code", "energy_above_hull_meV_per_atom": 77, "magnetic_order": "none"}, "notes_on_the_results": {"notes": ["Within 1.5 eV of the Fermi level the density of states, per eV and atom and averaged over about 0.1 eV, is highest (2.23) at the lower end of that range. Within 1.5 eV of the Fermi level it is lowest (0.52) at −0.70 eV."]}, "run_times": {"this_property": ["Our DFT code, r²SCAN single point with density of states (14 atoms, 10×10×10 k-mesh, 19×19×19 k-mesh for the density of states): 3.5 min on 16 vCPUs (AMD EPYC)."]}}